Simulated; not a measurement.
{"material": "amorphous SiO₂/largely crystalline HfO₂ with an oxide layer of 75% V and 25% Be", "family": "dipole layers between amorphous silica and largely crystalline hafnia", "design": {"dopant": "Be", "codopant": "V", "share": 75}, "added_cations_1e14_per_cm2": {"Be": 1.81, "V": 5.44}, "method": "Learned potentials made this structure. NEP89 quenched the two films, and PET-MAD relaxed them, and then, with every mass set to 25 u, melted the middle of the stack at 5000 K, held it at 3200 K for 4.5 ps, cooled it to 1400 K in 9 ps and then to 100 K, and relaxed it. r²SCAN at 500 eV (PAW, Γ point, dipole correction) then relaxed it for up to 12 steps, towards 0.12 eV/Å. Atoms tagged 0 stayed where the potentials put them, and those tagged 2 moved as one body. The undoped stacks' and crystalline oxides' values were calculated beforehand in the DFT code, with the same PAW files. A threshold shift is the vacuum step of a blank, which is the same stack with a layer of HfO₂, less this stack's.", "check_against_measurements": "This method missed its check: for six elements, differences between mean shifts were 0.32 V off, where 0.25 was allowed and predicting no change gives 0.44. That supports a large change's direction, and not its size. The other quantities are unchecked. No measured shift was compared for Be. No measured shift was compared for V.", "limits": "There is no silicon channel, gate metal or fixed charge, and the layer was put at the interface by hand. The potentials have no explicit long-range electrostatics. PET-MAD's energies favour large dipoles more than r²SCAN's do, so it probably exaggerates differences between layers. The slab's free faces can set its gap. The melt's height is fixed by an assumed volume for each oxide, which the added thickness mostly repeats.", "note": "This is one small glass. Its step scatters from glass to glass by 0.6 to 1.2 V, depending on the layer, so only the mean of many is a prediction. A state's shares are as the DFT code divides it among the atoms, and another division would give other shares.", "zero_of_the_shifts": "The blank only adds HfO₂ to HfO₂, which should shift nothing, yet its vacuum step lies 0.26 ± 0.05 V from that of the stack with no layer, for an unknown cause. So the zero of these shifts is unsure by about that much, and those from the blank were mostly more negative than the measured ones.", "threshold_shift_of_all_cells_V": {"mean": 0.0, "standard_error": 0.072, "cells": 127, "mean_from_the_stack_with_no_layer": 0.265}, "r2SCAN": {"vacuum_step_hafnia_less_silica_eV": -1.717, "slab_gap_eV": 1.696, "highest_filled_state_shares": {"Si": 0.0, "O": 0.95, "Hf": 0.05, "Be": 0.0, "V": 0.0}, "lowest_empty_state_shares": {"Si": 0.0, "O": 0.23, "Hf": 0.03, "Be": 0.0, "V": 0.74}, "threshold_shift_V": -0.685, "largest_force_left_eV_per_angstrom": 0.09, "dopants": {"Be": {"effective_coordination_number": 3.43, "oxygen_bond_angstrom": 1.611, "share_of_its_oxygens_on_Si": 0.33, "share_of_its_oxygens_on_Hf": 0.17}, "V": {"effective_coordination_number": 3.78, "oxygen_bond_angstrom": 1.72, "share_of_its_oxygens_on_Si": 0.4, "share_of_its_oxygens_on_Hf": 0.44}}, "Si_O_Si_bridges": 39, "oxygens_on_one_Si": 18, "O_O_bonds": 0}, "structure_from_the_learned_potentials": {"cell_angstrom": [10.5, 10.5, 29.0], "elements": "Si O O O O O Si Si Si O O Si O O O O Si O Si O O Si Si O O O Si O O Si O O Si Si O Si O Si O O Si Si Si O O O O O Si O O O O O O O O O Si O O O Si O Si O Si O O O Si O Hf Hf Hf O O O O O O O O O O O O Hf Hf Hf O O Hf Hf Hf O Hf Hf O Hf Hf O O O O O Hf O O O Hf Hf O Hf O O O Hf O Hf O O O O O O O O Hf O O O O O O Hf Hf Hf O Hf O O O O Be V O O O V O O Be O O V V O O O O O O O V V O O O", "tags": "1110001011101001010110000001010001111000110010010101001010110110100101012222112221122111111211222121212111221111211122122111122222122121222111221111111111111111111111111", "positions_angstrom": [[8.99, 6.589, 10.806], [9.086, 5.477, 9.629], [3.257, 10.422, 10.775], [1.648, 9.165, 5.399], [3.771, 7.743, 5.021], [7.476, 1.032, 5.662], [3.344, 1.416, 11.422], [8.667, 5.42, 8.075], [6.906, 6.061, 15.486], [2.342, 9.134, 14.42], [6.607, 3.926, 10.139], [5.131, 8.196, 5.808], [10.06, 0.74, 15.77], [7.151, 5.95, 7.955], [3.136, 3.356, 6.964], [9.71, 5.418, 16.81], [9.757, 3.975, 6.053], [7.481, 6.502, 11.38], [4.71, 3.02, 6.936], [4.703, 2.178, 11.019], [1.627, 4.16, 9.27], [0.182, 9.459, 6.015], [2.316, 7.725, 5.718], [6.136, 0.165, 7.684], [9.752, 8.157, 5.678], [8.655, 4.036, 7.242], [6.038, 0.501, 6.125], [1.806, 4.702, 11.856], [9.465, 2.635, 5.248], [1.211, 3.583, 10.784], [4.958, 1.707, 5.998], [1.26, 6.576, 5.298], [10.224, 6.617, 5.863], [4.132, 9.057, 10.6], [2.077, 2.227, 10.935], [5.807, 2.559, 9.899], [6.591, 7.442, 16.301], [5.891, 5.716, 6.966], [1.317, 1.88, 8.266], [0.708, 3.971, 6.77], [6.619, 10.377, 9.176], [4.0, 5.346, 15.055], [0.189, 0.71, 8.425], [9.818, 6.382, 7.434], [8.383, 10.107, 11.656], [0.458, 9.828, 7.591], [9.933, 0.17, 5.299], [6.844, 1.323, 9.868], [9.016, 1.282, 6.016], [10.213, 3.207, 11.164], [6.062, 6.858, 5.792], [10.312, 0.169, 9.912], [9.345, 1.273, 7.636], [4.539, 5.926, 7.858], [3.566, 7.865, 9.644], [2.402, 7.455, 7.328], [9.567, 8.053, 10.437], [9.585, 5.311, 5.125], [9.804, 6.258, 15.44], [1.626, 7.457, 12.452], [4.741, 8.423, 7.379], [5.572, 9.502, 10.042], [9.125, 9.606, 10.31], [5.104, 2.772, 8.481], [8.729, 10.478, 13.194], [5.697, 9.625, 5.302], [1.774, 3.389, 7.835], [9.97, 6.028, 11.976], [5.662, 4.224, 6.367], [6.643, 2.345, 16.632], [3.788, 7.325, 8.134], [8.02, 9.597, 9.127], [4.678, 4.568, 23.539], [8.178, 9.82, 23.557], [6.427, 1.903, 22.442], [8.178, 0.788, 22.165], [7.946, 3.806, 12.506], [3.273, 1.407, 13.072], [6.429, 8.526, 23.926], [4.679, 3.315, 21.954], [8.181, 8.57, 21.972], [8.305, 6.177, 14.698], [2.701, 4.39, 19.326], [6.425, 5.715, 23.972], [6.424, 0.469, 23.978], [4.421, 1.942, 18.304], [7.537, 10.336, 17.122], [3.166, 6.159, 18.466], [6.535, 6.408, 18.442], [6.444, 9.42, 15.748], [3.439, 3.872, 14.62], [4.678, 0.787, 22.157], [9.943, 6.248, 18.7], [1.231, 3.073, 19.873], [4.677, 9.822, 23.554], [1.177, 0.789, 22.158], [1.177, 4.569, 23.544], [8.44, 3.374, 19.891], [4.68, 8.567, 21.97], [6.217, 0.821, 18.248], [8.176, 4.568, 23.542], [4.776, 7.67, 18.335], [2.928, 0.472, 23.975], [1.318, 6.71, 18.305], [8.266, 7.526, 18.299], [3.341, 7.338, 20.28], [2.929, 7.158, 22.451], [9.924, 3.276, 23.918], [10.289, 4.486, 19.618], [6.321, 9.861, 19.633], [4.514, 3.306, 19.784], [0.546, 9.447, 15.252], [9.931, 8.528, 23.928], [8.212, 8.764, 19.874], [3.636, 5.666, 16.583], [5.595, 5.519, 14.757], [8.178, 6.043, 22.159], [9.927, 1.906, 22.446], [2.88, 1.391, 15.781], [9.929, 7.159, 22.452], [2.929, 5.716, 23.972], [6.396, 7.402, 20.278], [9.959, 2.055, 20.335], [6.524, 2.382, 19.93], [2.954, 2.114, 20.425], [2.929, 3.276, 23.91], [1.173, 3.316, 21.96], [9.929, 0.471, 23.979], [2.928, 1.905, 22.44], [8.177, 3.316, 21.957], [0.955, 2.494, 14.301], [9.927, 5.716, 23.972], [1.179, 6.041, 22.158], [9.71, 7.384, 20.367], [1.178, 8.566, 21.97], [10.198, 0.767, 17.802], [1.178, 9.823, 23.553], [6.428, 7.158, 22.45], [6.426, 3.274, 23.911], [3.035, 0.521, 17.617], [1.303, 9.98, 17.197], [5.097, 5.063, 19.013], [4.679, 6.041, 22.154], [2.928, 8.528, 23.924], [9.896, 1.942, 14.656], [7.942, 3.356, 16.653], [9.423, 10.112, 19.137], [10.138, 7.812, 15.79], [5.424, 4.852, 12.338], [6.856, 4.806, 11.657], [7.884, 5.122, 19.241], [8.879, 3.097, 15.34], [9.146, 2.858, 12.198], [7.489, 10.071, 14.194], [4.177, 8.423, 12.095], [4.586, 8.544, 19.879], [0.994, 6.004, 12.737], [7.077, 5.011, 16.752], [1.383, 1.792, 18.274], [3.643, 9.832, 19.31], [3.276, 6.435, 14.073], [4.865, 8.593, 14.587], [9.162, 1.574, 13.251], [0.455, 5.712, 14.426], [3.543, 8.146, 13.695], [2.606, 2.336, 14.414], [4.942, 10.326, 16.91], [10.055, 9.644, 13.58], [8.825, 2.507, 17.995]]}, "structure_after_r2SCAN": {"cell_angstrom": [10.5, 10.5, 29.0], "elements": "Si O O O O O Si Si Si O O Si O O O O Si O Si O O Si Si O O O Si O O Si O O Si Si O Si O Si O O Si Si Si O O O O O Si O O O O O O O O O Si O O O Si O Si O Si O O O Si O Hf Hf Hf O O O O O O O O O O O O Hf Hf Hf O O Hf Hf Hf O Hf Hf O Hf Hf O O O O O Hf O O O Hf Hf O Hf O O O Hf O Hf O O O O O O O O Hf O O O O O O Hf Hf Hf O Hf O O O O Be V O O O V O O Be O O V V O O O O O O O V V O O O", "tags": "1110001011101001010110000001010001111000110010010101001010110110100101012222112221122111111211222121212111221111211122122111122222122121222111221111111111111111111111111", "positions_angstrom": [[9.177, 6.519, 10.861], [9.123, 5.468, 9.627], [3.431, 10.324, 10.989], [1.648, 9.165, 5.399], [3.771, 7.743, 5.021], [7.476, 1.032, 5.662], [3.567, 1.37, 11.474], [8.667, 5.42, 8.075], [7.651, 6.094, 15.487], [2.981, 9.21, 14.358], [6.729, 3.927, 10.148], [5.131, 8.196, 5.808], [10.809, 0.729, 15.869], [7.151, 5.95, 7.955], [3.136, 3.356, 6.964], [10.487, 5.304, 16.825], [9.757, 3.975, 6.053], [7.746, 6.347, 11.609], [4.71, 3.02, 6.936], [4.898, 2.108, 10.987], [1.747, 4.137, 9.279], [0.182, 9.459, 6.015], [2.316, 7.725, 5.718], [6.136, 0.165, 7.684], [9.752, 8.157, 5.678], [8.655, 4.036, 7.242], [6.038, 0.501, 6.125], [2.193, 4.62, 11.801], [9.465, 2.635, 5.248], [1.467, 3.52, 10.794], [4.958, 1.707, 5.998], [1.26, 6.576, 5.298], [10.224, 6.617, 5.863], [4.31, 9.001, 10.636], [2.286, 2.133, 10.933], [5.93, 2.569, 9.84], [7.39, 7.467, 16.331], [5.891, 5.716, 6.966], [1.317, 1.88, 8.266], [0.708, 3.971, 6.77], [6.725, 10.398, 9.145], [4.776, 5.412, 15.13], [0.189, 0.71, 8.425], [9.818, 6.382, 7.434], [8.77, 10.141, 11.802], [0.458, 9.828, 7.591], [9.933, 0.17, 5.299], [6.998, 1.362, 9.769], [9.016, 1.282, 6.016], [10.475, 3.226, 11.236], [6.062, 6.858, 5.792], [10.422, 0.157, 9.917], [9.345, 1.273, 7.636], [4.539, 5.926, 7.858], [3.647, 7.868, 9.667], [2.402, 7.455, 7.328], [9.64, 8.021, 10.479], [9.585, 5.311, 5.125], [10.553, 6.195, 15.464], [2.104, 7.331, 12.451], [4.741, 8.423, 7.379], [5.683, 9.522, 10.003], [9.263, 9.592, 10.366], [5.104, 2.772, 8.481], [9.308, 10.502, 13.288], [5.697, 9.625, 5.302], [1.774, 3.389, 7.835], [10.322, 6.003, 11.901], [5.662, 4.224, 6.367], [7.715, 2.504, 17.228], [3.788, 7.325, 8.134], [8.12, 9.607, 9.217], [5.751, 4.544, 23.611], [9.251, 9.796, 23.629], [7.501, 1.879, 22.514], [9.251, 0.764, 22.237], [8.161, 3.579, 12.53], [3.648, 1.503, 13.117], [7.503, 8.502, 23.998], [5.752, 3.291, 22.026], [9.255, 8.545, 22.044], [9.065, 6.2, 14.731], [3.72, 4.388, 19.424], [7.499, 5.691, 24.044], [7.498, 0.445, 24.05], [5.337, 1.936, 18.393], [8.292, 10.287, 17.188], [4.15, 6.169, 18.594], [7.497, 6.379, 18.466], [7.146, 9.426, 15.833], [4.124, 3.965, 14.728], [5.751, 0.763, 22.229], [10.91, 6.178, 18.746], [2.263, 3.085, 19.964], [5.751, 9.798, 23.626], [2.251, 0.765, 22.23], [2.251, 4.545, 23.616], [9.484, 3.302, 19.958], [5.754, 8.543, 22.043], [7.081, 0.79, 18.368], [9.25, 4.543, 23.615], [5.778, 7.697, 18.416], [4.001, 0.448, 24.047], [2.272, 6.599, 18.309], [9.245, 7.469, 18.332], [4.365, 7.33, 20.367], [4.003, 7.134, 22.523], [10.998, 3.252, 23.99], [11.267, 4.503, 19.813], [7.22, 9.766, 19.762], [5.537, 3.298, 19.868], [1.229, 9.431, 15.289], [11.004, 8.504, 24.0], [9.209, 8.676, 19.941], [4.614, 5.694, 16.698], [6.347, 5.614, 14.7], [9.252, 6.019, 22.231], [11.0, 1.882, 22.518], [3.693, 1.471, 15.845], [11.003, 7.135, 22.524], [4.003, 5.692, 24.044], [7.498, 7.307, 20.345], [11.013, 2.016, 20.412], [7.536, 2.294, 20.073], [3.978, 2.117, 20.507], [4.002, 3.252, 23.982], [2.247, 3.292, 22.032], [11.002, 0.447, 24.051], [4.001, 1.881, 22.513], [9.251, 3.292, 22.029], [1.604, 2.598, 14.548], [11.001, 5.692, 24.044], [2.253, 6.016, 22.23], [10.739, 7.355, 20.385], [2.252, 8.542, 22.042], [11.138, 0.799, 17.884], [2.251, 9.798, 23.625], [7.502, 7.134, 22.523], [7.5, 3.25, 23.983], [3.898, 0.554, 17.655], [2.173, 9.997, 17.192], [6.09, 5.071, 19.123], [5.753, 6.017, 22.226], [4.001, 8.504, 23.996], [10.569, 1.944, 14.78], [8.966, 3.562, 16.898], [10.229, 10.163, 19.162], [10.998, 7.71, 15.853], [5.67, 4.661, 12.455], [7.082, 4.647, 11.739], [8.881, 4.919, 19.016], [9.59, 3.109, 15.462], [9.494, 2.803, 12.308], [8.089, 10.183, 14.311], [4.635, 8.31, 12.078], [5.614, 8.605, 19.944], [1.369, 5.927, 12.64], [7.816, 5.058, 16.739], [2.359, 1.791, 18.374], [4.612, 9.832, 19.387], [3.96, 6.549, 14.274], [5.564, 8.709, 14.574], [9.799, 1.582, 13.37], [1.081, 5.592, 14.363], [4.219, 8.193, 13.762], [3.253, 2.442, 14.535], [5.738, 10.367, 16.97], [10.602, 9.616, 13.693], [10.069, 2.62, 18.054]]}, "run_times": ["melt and quench of 2 cells with the learned potential PET-MAD, 64 runs (169 atoms): 3,076 to 5,686 s each on 4 vCPUs (AMD EPYC, Intel Xeon).", "r²SCAN relaxation, 127 runs (169 atoms): 107 to 1,197 s each on 16 vCPUs (AMD EPYC, Intel Xeon).", "HSE06 single point, 4 runs (169 atoms): 589 to 665 s each on 16 vCPUs (AMD EPYC)."]}